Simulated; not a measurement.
{"reaction": "[AlEtCl2]2 → 2 AlEtCl2", "what": "Splitting the dimer of dichloro(ethyl)aluminium, in the gas", "ligands": {"Et": "ethyl"}, "about": "Each species is calculated as one uncharged molecule in vacuum, in its lowest form found, whatever its form in a real solid, liquid or vapour. Molecules are chosen to fill series, and some have never been made.", "series": ["Splitting the dimer of MEtCl2, in the gas", "Splitting the dimer of AlCl2Z, in the gas", "Splitting the dimer of AlEtZ2, in the gas"], "method": {"program": "The DFT code, in Gaussian basis sets, with all electrons and scalar relativity (X2C).", "structures": "Shapes, conformers and spins were searched with the learned potential OrbMol-v2. The lowest few of each spin were then relaxed in PBE0-D3(BJ), which also gave the harmonic vibrations. That used x2c-TZVPPall on C and H, and the energies' basis on other atoms.", "energies": "Single points on those structures, each with a search for lower electronic states, in x2c-TZVPPall (quadruple zeta from K on) with added diffuse functions, and with no counterpoise correction. Open shells are unrestricted, and so is a singlet where that lowers it. Each species has the spin that is lowest in ωB97M-V, which is the main method. ωB97M(2) is a double hybrid.", "CCSD(T)": "On restricted Hartree–Fock orbitals, in x2c-TZVPPall, plus MP2's change on going to x2c-QZVPPall with added diffuse functions. Hf to Hg instead have cc-pwCVTZ-PP and cc-pwCVQZ-PP, with core potentials. The valence is correlated, with any shells just under it, and the rest is frozen. It isn't extrapolated to a complete basis.", "thermal_terms": "An ideal gas at 1 bar, of rigid rotors with PBE0-D3(BJ)'s unscaled harmonic vibrations. The entropy of modes under about 100 cm⁻¹ is damped by Grimme's formula. Only one conformer counts, so entropies and free energies of floppy molecules are rough. All the methods share these terms, and the spin–orbit shift.", "charges_and_bond_orders": "Intrinsic charges and spin populations come from the DFT code's own form of intrinsic atomic orbitals, and bond orders are Wiberg–Mayer indices in similar orbitals.", "spin_orbit_coupling": "Only degenerate radicals' first-order lowering is counted, from their PBE0 orbitals, or for a free atom from the DFT code's built-in PBE atom."}, "check_against_measurements": "On 20 measured enthalpies of splitting dimers (halides of Li, Na, K, Al, Ga, In, Sn and Fe, and Al2Me6), ωB97M-V is off by a mean of 5 kJ/mol (3.1%), and passes the marks that were set beforehand. Its changes between like molecules are 14% off, and 28 of the 28 clear ones have the right sign. The other methods' mean errors are PBE0-D3(BJ) 3.7%, r²SCAN-D4 3.7%, ωB97M(2) 2.9%, CCSD(T) 1.5% on 12. CCSD(T)'s leaves out 2 cases with a free Cu atom or opposed spins, withheld by a rule made after this check showed that such values can be far off.", "check_of_the_search": "Of 139 random reactions that were searched again, with 2.5 times the effort and other random starts, 0 of 263 species and 2 of 32 saddles came out over 4 kJ/mol lower. The largest fall in a barrier was 41 kJ/mol (13%). The reaction enthalpies moved by a mean of 0.1 kJ/mol (0.04%). That leaves out 1 whose repeat hadn't ended.", "products_less_reactants": {"enthalpy_at_298_K_kJ_per_mol": {"ωB97M-V": 133.4, "PBE0-D3(BJ)": 137.7, "r²SCAN-D4": 133.3, "ωB97M(2)": 129.8, "CCSD(T)": 129.8}, "agreement": "The 5 values agree on its sign. They span 8 kJ/mol, or 6% of ωB97M-V's.", "its_parts_kJ_per_mol": {"ωB97M-V electronic energy": 138.4, "spin–orbit shift": 0.0, "PBE0-D3(BJ) zero-point energy": -4.3, "heating to 298 K": -0.8}, "PBE0-D3(BJ)_entropy_at_298_K_J_per_mol_K": 202, "ωB97M-V_Gibbs_energy_at_1_bar_kJ_per_mol": {"298 K": 73, "500 K": 31, "700 K": -11}, "D3(BJ)_dispersion's_part_of_PBE0's_value_kJ_per_mol": 25.5}, "ceilings_on_the_rate": {"method": "A rough ceiling, as no path was searched: the equilibrium constant, times the rate at which the two products would rejoin if every collision of hard spheres 5 Å across did so, and at most kT/h. A barrier to rejoining, a change of spin or the need to line up makes the real rate lower, perhaps by powers of ten. It's the forward rate alone, in the high-pressure limit, so a small molecule at a reactor's pressure can be far slower, and a surface far faster. The rates aren't checked against measurements, and an error of 10 kJ/mol changes one 8-fold at 300 °C. The methods share their entropies, whose error can be tenfold too, and isn't in the spread.", "200 °C": {"log10_of_the_rate_per_s": {"ωB97M-V": 5.4, "PBE0-D3(BJ)": 4.9, "r²SCAN-D4": 5.4, "ωB97M(2)": 5.8, "CCSD(T)": 5.8}, "spread_across_methods_in_powers_of_ten": 0.9, "in_ωB97M-V": {"set_by": "the products' parting", "ΔH_kJ_per_mol": 131, "log10_of_the_prefactor_of_exp(−ΔH/RT)_per_s": 19.8}}, "300 °C": {"log10_of_the_rate_per_s": {"ωB97M-V": 7.9, "PBE0-D3(BJ)": 7.5, "r²SCAN-D4": 7.9, "ωB97M(2)": 8.3, "CCSD(T)": 8.3}, "spread_across_methods_in_powers_of_ten": 0.7, "in_ωB97M-V": {"set_by": "the products' parting", "ΔH_kJ_per_mol": 129, "log10_of_the_prefactor_of_exp(−ΔH/RT)_per_s": 19.7}}, "400 °C": {"log10_of_the_rate_per_s": {"ωB97M-V": 9.7, "PBE0-D3(BJ)": 9.4, "r²SCAN-D4": 9.7, "ωB97M(2)": 10.0, "CCSD(T)": 10.0}, "spread_across_methods_in_powers_of_ten": 0.6, "in_ωB97M-V": {"set_by": "the products' parting", "ΔH_kJ_per_mol": 127, "log10_of_the_prefactor_of_exp(−ΔH/RT)_per_s": 19.6}}}, "species": [{"species": "[AlEtCl2]2", "name": "dichloro(ethyl)aluminium dimer", "formula": "C4H10Al2Cl4", "spin": "singlet", "starts_relaxed": {"by the learned potential": 64, "by DFT, until clearly higher": 3}, "in_PBE0-D3(BJ)": {"bonds_to_the_centre": [{"ligand": "Et", "count": 2, "distances_Å": {"Al–C": 1.935}, "bond_order": 0.82, "relaxed_force_constant_N_per_m": 242, "ligand's_intrinsic_charge_e": -0.34}, {"ligand": "Cl", "count": 2, "binds": "bridging", "distances_Å": {"Al–Cl": [2.291, 2.291]}, "sum_of_those_bonds'_orders": 1.08, "ligand's_intrinsic_charge_e": -0.26}, {"ligand": "Cl", "count": 2, "distances_Å": {"Al–Cl": 2.099}, "bond_order": 0.93, "relaxed_force_constant_N_per_m": 248, "ligand's_intrinsic_charge_e": -0.37}], "angles_degrees": {"C–Al–Cl": [110, 125], "Cl–Al–Cl": [91, 107, 108]}, "distance_between_the_centres_Å": 3.209, "bond_order_between_the_centres": 0.04, "centre's_charge_e": {"intrinsic": 0.96, "Bader": 2.36}, "dipole_moment_D": 0.01, "highest_filled_level_eV": -8.05, "orbital_gap_eV": 7.46, "zero_point_energy_kJ_per_mol": 361.1, "entropy_at_298_K_J_per_mol_K": 533, "strongest_harmonic_infrared_bands_[cm⁻¹,km/mol]": [[321, 116], [390, 79], [507, 312], [663, 150], [3040, 78]], "atoms_Å": "Al 0.000 0.000 0.000; C 1.365 -0.573 2.508; C 1.611 -0.145 1.062; H 0.725 0.136 3.037; H 0.873 -1.546 2.564; H 2.299 -0.650 3.070; H 2.127 0.821 1.027; H 2.281 -0.851 0.559; Cl -1.255 -1.903 0.230; Cl -0.079 0.571 -2.018; Al -2.826 -0.678 1.361; C -4.204 -0.097 -1.138; C -4.441 -0.548 0.303; H -3.544 -0.783 -1.674; H -3.738 0.889 -1.183; H -5.138 -0.040 -1.702; H -4.936 -1.525 0.325; H -5.127 0.137 0.814; Cl -2.738 -1.244 3.380; Cl -1.575 1.226 1.124"}}, {"species": "AlEtCl2", "name": "dichloro(ethyl)aluminium", "formula": "C2H5AlCl2", "spin": "singlet", "starts_relaxed": {"by the learned potential": 24, "by DFT, until clearly higher": 2}, "in_PBE0-D3(BJ)": {"bonds_to_the_centre": [{"ligand": "Et", "count": 1, "distances_Å": {"Al–C": 1.938}, "bond_order": 0.83, "relaxed_force_constant_N_per_m": 236, "ligand's_intrinsic_charge_e": -0.33}, {"ligand": "Cl", "count": 2, "distances_Å": {"Al–Cl": 2.092}, "bond_order": 0.95, "relaxed_force_constant_N_per_m": 256, "ligand's_intrinsic_charge_e": -0.37}], "angles_degrees": {"C–Al–Cl": [121, 122], "Cl–Al–Cl": [117]}, "centre's_charge_e": {"intrinsic": 1.06, "Bader": 2.33}, "dipole_moment_D": 2.18, "highest_filled_level_eV": -8.32, "orbital_gap_eV": 7.4, "zero_point_energy_kJ_per_mol": 178.4, "entropy_at_298_K_J_per_mol_K": 367, "strongest_harmonic_infrared_bands_[cm⁻¹,km/mol]": [[591, 185], [604, 28], [664, 91], [3045, 31], [3111, 22]], "atoms_Å": "Al 0.000 0.000 0.000; C -1.336 -0.787 2.493; C -0.828 -1.318 1.154; H -1.782 -1.581 3.096; H -0.532 -0.340 3.081; H -2.094 -0.013 2.358; H -1.639 -1.785 0.583; H -0.096 -2.120 1.303; Cl 0.196 1.996 0.594; Cl 0.739 -0.497 -1.892"}}], "notes_on_the_results": {"remarks": ["The dimer is bridged by 2 Cl."]}, "run_times": ["search over shapes, conformers and spins, with the learned potential OrbMol-v2, 2 runs (10 to 20 atoms): 40 to 246 s each on 4 vCPUs (AMD EPYC).", "PBE0-D3(BJ) relaxations and vibrations, in the DFT code (20 atoms): 390 s on 8 vCPUs (AMD EPYC).", "single points in four functionals, with PBE0's charges and bond orders, in the DFT code (20 atoms): 192 s on 8 vCPUs (AMD EPYC).", "PBE0-D3(BJ) relaxations and vibrations, in the DFT code (10 atoms): 94 s on 4 vCPUs (AMD EPYC).", "single points in four functionals, with PBE0's charges and bond orders, in the DFT code (10 atoms): 75 s on 4 vCPUs (AMD EPYC).", "CCSD(T) in a triple-zeta basis, and MP2 in a quadruple-zeta one, in the DFT code (20 atoms): 575 s on 32 vCPUs (AMD EPYC).", "CCSD(T) in a triple-zeta basis, and MP2 in a quadruple-zeta one, in the DFT code (10 atoms): 26 s on 16 vCPUs (AMD EPYC)."]}